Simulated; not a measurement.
{"formula": "Hf3AlCN", "space_group": "P-3m1", "property": "Bader charges", "method": {"name": "r²SCAN, with Bader's analysis of the density", "program": "our DFT code", "known_error": "In our tests on over 100 crystals, our DFT code's and VASP's mean charges of an element differed by 0.01 e in the median, and by about 0.3 e at most, in perchlorates, where our DFT code's match a calculation with all the electrons."}, "notes": ["Sites are numbered by element in the order of the structure's list, and are given only where an element's atoms differ by 0.05 e or more.", "A Bader charge is not an oxidation state: in a salt it's usually smaller, and in an alloy it also counts how the atoms share the space.", "Our own script averages the atoms' charges, and gives any maximum of the density on a bond between two like atoms of a non-metal or metalloid to those atoms.", "Electrons between the atoms, as in an electride, count as an atom's unless the density has a maximum there.", "The values leave out spin–orbit coupling."], "structure": {"cell": {"a": 3.238, "c": 19.482}, "sites": [["Hf", "1a", 0, 0, 0], ["Hf", "1b", 0, 0, 0.5], ["Hf", "2d", "1/3", "2/3", 0.1319], ["Hf", "2d", "1/3", "2/3", 0.3675], ["Al", "2c", 0, 0, 0.2474], ["C", "2d", "1/3", "2/3", 0.5713], ["N", "2d", "1/3", "2/3", 0.9347]], "relaxed_in": "r²SCAN", "starting_structure": "a calculated one from the Open Quantum Materials Database"}, "values": {"mean_charges_e": {"Hf": 1.68, "Al": -0.88, "C": -2.16, "N": -1.99}, "charges_of_unlike_sites_e": {"Hf1": 2.09, "Hf2": 1.97, "Hf3": 1.39, "Hf4": 1.61}, "mean_basin_volumes_Å3": {"Hf": 13.3, "Al": 23.0, "C": 13.4, "N": 12.1}}, "ground_state": {"method": "r²SCAN", "program": "our DFT code", "energy_above_hull_meV_per_atom": 65, "magnetic_order": "none"}, "run_times": {"this_property": ["Our DFT code, r²SCAN single point with Bader charges (12 atoms, 450 k-points): 45 s on 4 vCPUs (AMD EPYC)."]}}